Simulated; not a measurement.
{"material": "Pm-3m VTc(110) on P6/mmm La₁₀Si₈O₃(10-10)", "family": "joints between two conductors", "design": {"substrate": "La10Si8O3", "film": "VTc", "fit": 1}, "method": "One abrupt interface between two stoichiometric slabs in vacuum, at 0 K, with the film strained to the substrate. Indices are on the axes of each space group's standard setting. Each crystal was relaxed beforehand in r²SCAN+rVV10 in VASP. The learned potential PET-MAD ranked its faces and endings, and with D3 chose the arrangement, and but for magnetic metals and some other magnets set the film's thinning and inner displacements and each slab's far face, which DFT holds as they are. r²SCAN+rVV10 in our DFT code (PAW, 480 eV, dipole correction) relaxed up to 6 Å on each side of the interface, and the same atoms of each slab alone, for up to three pairs of endings. The values are those of the pair with the highest work of separation less the cost of its two cuts, which is the potential's less what the bare slabs gain in DFT.", "check_against_measurements": {"summary": "The works were compared with published values for 30 pairs. The 6 pairs of solid elements, whose values rest on estimated surface energies, were 0.27 J/m² off (root mean square), but the 24 of a metal on a carbide, nitride or boride, mostly measured as liquid drops and then raised by 28% (the median by which the solid metals' calculated surface energies exceed their liquids' measured surface tensions), were 1.3 J/m² too high on average, and their differences hardly beat predicting none (1.15 against 1.26 J/m²). The work functions of 41 faces, nearly all of elements, were 0.31 eV off, and 0.11 eV too low on average. Works between other compounds, and the distance, are unchecked. About a fifth of the library was added after this comparison: most of its magnets, ordered alloys and semimetals, every crystal of over 24 atoms, and those with Pr, Nd or a noble gas.", "properties": {"work of separation": {"bar": "missed, with an error in a change of 1.18 J/m², against a bar of 0.45 and 1.44 for predicting no change", "least_change_taken_as_resolved": "1.45 J/m²"}, "contact potential": {"bar": "missed, with an error in a change of 0.41 eV, against a bar of 0.30 and 0.82 for predicting no change", "least_change_taken_as_resolved": "0.45 eV"}}}, "warnings": ["Nothing tests how far the two crystals would react in time, or whether this interface could be grown. Other faces, endings or oxygen contents can give very different values."], "caution": "Some of these results are doubtful; see the notes after them.", "substrate": {"formula": "La10Si8O3", "space_group": "P6/mmm", "lattice_lengths_A": [10.943, 10.943, 4.663], "face": "(10-10)", "cells_in_the_ending": 1, "outer_planes_before_relaxing": "La₂Si₂, Si at 1.2 Å, La at 2.0 Å, La₂O₂ at 2.7 Å", "on_the_relaxed_bare_face": "each element's outermost atom lies at a depth of 0.0 Å for La, 0.0 Å for Si and 2.4 Å for O", "bare_work_function_eV": 2.99}, "film": {"formula": "VTc", "space_group": "Pm-3m", "lattice_lengths_A": [3.003, 3.003, 3.003], "face": "(110)", "cells_in_the_ending": 1, "outer_planes_before_relaxing": "VTc, VTc at 2.1 Å", "on_the_relaxed_bare_face": "each element's outermost atom lies at a depth of 0.0 Å for V and 0.0 Å for Tc", "note": "The lattice lengths are the unstrained crystal's, and the bare levels the strained film's.", "bare_work_function_eV": 4.82}, "fit": "8 cells of VTc(110) on 2 of La₁₀Si₈O₃(10-10), with [2-21] along [0001], in 102.0 Å² and 180 atoms; the film is strained by +4.2% and −4.0% in the plane and −0.1% along its normal", "values": {"work_of_separation_J_per_m2": 2.99, "shortest_distance_across_A": 2.37, "contact_potential_eV": 1.83}, "standard_errors": {}, "definitions": {"work_of_separation_J_per_m2": "The energy to part the interface into two relaxed slabs, with the film still strained.", "shortest_distance_across_A": "The shortest distance between an atom of the substrate and one of the film.", "contact_potential_eV": "The film's work function less the substrate's, on the bare faces that join."}, "search": ["the learned potential PET-MAD, with D3's dispersion, relaxed 30 placings of 3 pairs of endings, and has a work of separation of 3.19 J/m² for this one", "La₁₀Si₈O₃ ends, before relaxing and in one cell of its face, in La₂Si₂, Si at 1.2 Å, La at 2.0 Å, La₂O₂ at 2.7 Å", "VTc ends, before relaxing and in one cell of its face, in VTc, VTc at 2.1 Å"], "other_endings": ["in the same DFT with La₁₀Si₈O₃ ending in La₂Si₂O, La₂Si₂ at 2.0 Å, which ranks 0.32 J/m² behind: contact potential +1.82 eV and work of separation 2.68 J/m², with a bare work function of 3.00 eV for La₁₀Si₈O₃ and V–Si nearest across (its joined cell's furthest atom, of O, moved 0.83 Å)", "in the same DFT with La₁₀Si₈O₃ ending in LaO, La at 0.8 Å, Si at 1.6 Å, La₂Si₂ at 2.7 Å (the cut goes through a plane of La₂O₂, and leaves it partly filled, with LaO), which ranks 0.74 J/m² behind: contact potential +2.41 eV and work of separation 2.22 J/m², with a bare work function of 2.41 eV for La₁₀Si₈O₃ and V–O nearest across (its joined cell's furthest atom, of Si, moved 2.56 Å; less sure, for a rearranged joined cell and the start of a reaction or of mixing)"], "bonding": "shortest distance across 2.37 Å (Tc–Si, the film's atom first); contacts within 1.17 times their covalent radii and 0.7 Å of both atoms' shortest: Tc–Si 6.9 per nm² at 2.37–2.64 Å, V–Si 9.8 per nm² at 2.46–2.97 Å, Tc–La 3.9 per nm² at 2.58–3.16 Å, V–La 4.9 per nm² at 2.81–3.31 Å", "structure": {"cell_A": [[-9.325, 0.0, 0.0], [-4.663, -10.943, 0.0], [0.0, 0.0, 43.2]], "symbols": "La La Si Si O La La Si Si Si La La La O O La Si Si Si La La La La Si Si O La La Si Si Si La La La O O La Si Si Si La La La La Si Si O La La Si Si Si La La La O O La Si Si Si La La La La Si Si O La La Si Si Si La La La O O La Si Si Si La La V Tc V Tc V Tc V Tc V Tc V Tc V Tc V Tc V Tc V Tc V Tc V Tc V Tc V Tc V Tc V Tc V Tc V Tc V Tc V Tc V Tc V Tc V Tc V Tc V Tc V Tc V Tc V Tc V Tc V Tc V Tc V Tc V Tc V Tc V Tc V Tc V Tc V Tc V Tc V Tc V Tc V Tc V Tc V Tc V Tc V Tc V Tc V Tc", "substrate_atoms": 84, "positions_from_the_learned_potential_A": [[-9.33, -10.94, 6.96], [-6.99, -5.47, 6.74], [-7.0, -8.66, 6.86], [-6.99, -2.29, 6.85], [-9.33, -5.47, 7.31], [-9.32, -7.46, 8.78], [-9.33, -3.48, 8.79], [-7.0, -1.19, 8.9], [-6.99, -9.76, 8.91], [-7.0, -5.47, 9.99], [-4.66, -0.0, 10.84], [-6.99, -2.74, 11.6], [-6.99, -8.21, 11.6], [-9.33, -2.74, 11.6], [-9.33, -8.21, 11.6], [-9.33, -5.47, 12.35], [-6.99, -0.0, 13.18], [-6.99, -4.28, 14.27], [-6.99, -6.66, 14.27], [-9.33, -8.92, 14.34], [-9.33, -2.02, 14.34], [-9.33, -5.47, 16.34], [-6.99, -10.94, 16.34], [-6.99, -3.09, 16.34], [-6.99, -7.85, 16.34], [-9.33, -10.94, 16.34], [-9.33, -2.02, 18.33], [-9.33, -8.92, 18.33], [-6.99, -6.66, 18.4], [-6.99, -4.28, 18.4], [-2.34, -0.08, 19.6], [-9.27, -5.46, 20.22], [-6.97, -8.31, 21.02], [-6.95, -2.48, 21.07], [-9.36, -8.01, 20.95], [-9.31, -3.0, 21.02], [-8.87, -10.77, 22.87], [-7.04, -5.49, 22.34], [-6.75, -8.82, 24.14], [-6.67, -1.22, 23.92], [-8.99, -3.48, 23.65], [-9.38, -7.28, 23.47], [-4.66, -10.94, 6.96], [-2.33, -5.47, 6.74], [-11.66, -8.66, 6.86], [-2.33, -2.29, 6.85], [-4.67, -5.47, 7.31], [-4.66, -7.46, 8.78], [-4.66, -3.48, 8.79], [-2.33, -1.19, 8.9], [-11.66, -9.76, 8.91], [-2.34, -5.47, 9.99], [-0.0, -0.0, 10.84], [-2.33, -2.74, 11.6], [-11.66, -8.21, 11.6], [-4.66, -2.74, 11.6], [-4.66, -8.21, 11.6], [-4.66, -5.47, 12.35], [-2.33, -0.0, 13.18], [-2.33, -4.28, 14.27], [-11.66, -6.66, 14.27], [-4.66, -8.92, 14.34], [-4.66, -2.02, 14.34], [-4.66, -5.47, 16.34], [-11.66, -10.94, 16.34], [-2.33, -3.09, 16.34], [-11.66, -7.85, 16.34], [-4.66, -10.94, 16.34], [-4.66, -2.02, 18.33], [-4.66, -8.92, 18.33], [-11.66, -6.66, 18.4], [-2.33, -4.28, 18.4], [-7.02, -0.01, 19.4], [-4.73, -5.46, 20.15], [-11.66, -8.55, 21.06], [-2.32, -2.7, 21.13], [-4.6, -7.92, 20.9], [-4.64, -3.1, 20.95], [-0.28, -0.03, 22.88], [-11.54, -5.24, 23.99], [-11.79, -9.73, 24.06], [-2.34, -1.89, 24.11], [-4.81, -3.69, 23.56], [-4.53, -7.14, 23.37], [-3.13, -0.45, 36.46], [-1.67, -2.5, 36.43], [-1.09, -1.13, 34.44], [-3.72, -1.82, 34.42], [-3.13, -0.45, 32.32], [-1.67, -2.5, 32.33], [-1.1, -1.12, 30.23], [-3.73, -1.81, 30.23], [-3.16, -0.47, 28.11], [-1.71, -2.48, 28.16], [-1.03, -1.14, 26.06], [-3.83, -1.81, 26.05], [-4.3, -3.18, 36.46], [-2.84, -5.24, 36.43], [-2.26, -3.86, 34.44], [-4.88, -4.55, 34.42], [-4.3, -3.18, 32.32], [-2.84, -5.24, 32.33], [-2.26, -3.86, 30.25], [-4.87, -4.56, 30.24], [-4.31, -3.19, 28.16], [-2.81, -5.24, 28.14], [-2.25, -3.77, 26.0], [-4.91, -4.61, 26.17], [-8.38, -1.82, 36.46], [-6.92, -3.87, 36.43], [-6.34, -2.5, 34.44], [-8.96, -3.18, 34.42], [-8.38, -1.82, 32.32], [-6.92, -3.87, 32.33], [-6.34, -2.5, 30.25], [-8.97, -3.18, 30.25], [-8.38, -1.8, 28.17], [-6.91, -3.89, 28.19], [-6.37, -2.53, 26.1], [-8.91, -3.16, 26.26], [-5.47, -5.92, 36.46], [-4.01, -7.97, 36.43], [-3.42, -6.6, 34.44], [-6.05, -7.29, 34.42], [-5.46, -5.92, 32.32], [-4.01, -7.97, 32.33], [-3.42, -6.61, 30.23], [-6.04, -7.3, 30.23], [-5.45, -5.92, 28.13], [-4.0, -7.97, 28.11], [-3.3, -6.5, 26.06], [-6.1, -7.35, 26.05], [-9.55, -4.55, 36.46], [-8.09, -6.6, 36.43], [-7.5, -5.23, 34.44], [-10.13, -5.92, 34.42], [-9.54, -4.55, 32.32], [-8.09, -6.6, 32.33], [-7.5, -5.24, 30.24], [-10.12, -5.92, 30.24], [-9.54, -4.55, 28.15], [-8.07, -6.6, 28.13], [-7.47, -5.29, 26.0], [-10.06, -5.85, 26.04], [-6.63, -8.65, 36.46], [-5.17, -10.71, 36.43], [-4.59, -9.34, 34.44], [-7.21, -10.02, 34.42], [-6.63, -8.65, 32.32], [-5.17, -10.71, 32.33], [-4.59, -9.34, 30.21], [-7.21, -10.03, 30.22], [-6.61, -8.68, 28.09], [-5.17, -10.69, 28.1], [-4.59, -9.31, 25.89], [-7.26, -10.17, 25.99], [-10.71, -7.29, 36.46], [-9.25, -9.34, 36.43], [-8.67, -7.97, 34.44], [-11.29, -8.65, 34.42], [-10.71, -7.29, 32.32], [-9.25, -9.34, 32.33], [-8.66, -7.98, 30.24], [-11.29, -8.65, 30.23], [-10.69, -7.27, 28.16], [-9.24, -9.35, 28.12], [-8.66, -8.06, 26.15], [-11.27, -8.57, 26.08], [-11.88, -10.02, 36.46], [-5.75, -1.13, 36.43], [-9.84, -10.7, 34.44], [-7.8, -0.45, 34.42], [-11.87, -10.02, 32.32], [-5.75, -1.13, 32.33], [-9.84, -10.7, 30.23], [-7.8, -0.43, 30.23], [-11.89, -9.99, 28.08], [-5.81, -1.11, 28.12], [-9.93, -10.75, 25.94], [-7.85, -0.43, 25.95]], "relaxed_positions_A": [[-9.33, -10.94, 6.96], [-6.99, -5.47, 6.74], [-7.0, -8.66, 6.86], [-6.99, -2.29, 6.85], [-9.33, -5.47, 7.31], [-9.32, -7.46, 8.78], [-9.33, -3.48, 8.79], [-7.0, -1.19, 8.9], [-6.99, -9.76, 8.91], [-7.0, -5.47, 9.99], [-4.66, -0.0, 10.84], [-6.99, -2.74, 11.6], [-6.99, -8.21, 11.6], [-9.33, -2.74, 11.6], [-9.33, -8.21, 11.6], [-9.33, -5.47, 12.35], [-6.99, 0.0, 13.18], [-6.99, -4.28, 14.27], [-6.99, -6.66, 14.27], [-9.33, -8.92, 14.34], [-9.33, -2.02, 14.34], [-9.33, -5.47, 16.34], [-6.99, -10.94, 16.34], [-6.99, -3.09, 16.34], [-6.99, -7.85, 16.34], [-9.33, -10.94, 16.34], [-9.33, -2.02, 18.33], [-9.33, -8.92, 18.33], [-6.99, -6.66, 18.4], [-6.99, -4.28, 18.4], [-2.33, -0.08, 19.57], [-9.25, -5.45, 20.23], [-6.96, -8.32, 21.03], [-6.95, -2.45, 21.08], [-9.36, -7.94, 20.99], [-9.31, -2.98, 20.96], [-8.92, -10.67, 23.0], [-6.99, -5.45, 22.42], [-6.69, -8.84, 24.17], [-6.79, -1.18, 23.94], [-9.03, -3.5, 23.72], [-9.27, -7.26, 23.56], [-4.66, -10.94, 6.96], [-2.33, -5.47, 6.74], [-11.66, -8.66, 6.86], [-2.33, -2.29, 6.85], [-4.67, -5.47, 7.31], [-4.66, -7.46, 8.78], [-4.66, -3.48, 8.79], [-2.33, -1.19, 8.9], [-11.66, -9.76, 8.91], [-2.34, -5.47, 9.99], [-0.0, -0.0, 10.84], [-2.33, -2.74, 11.6], [-11.66, -8.21, 11.6], [-4.66, -2.74, 11.6], [-4.66, -8.21, 11.6], [-4.66, -5.47, 12.35], [-2.33, 0.0, 13.18], [-2.33, -4.28, 14.27], [-11.66, -6.66, 14.27], [-4.66, -8.92, 14.34], [-4.66, -2.02, 14.34], [-4.66, -5.47, 16.34], [-11.66, -10.94, 16.34], [-2.33, -3.09, 16.34], [-11.66, -7.85, 16.34], [-4.66, -10.94, 16.34], [-4.66, -2.02, 18.33], [-4.66, -8.92, 18.33], [-11.66, -6.66, 18.4], [-2.33, -4.28, 18.4], [-7.01, 0.01, 19.36], [-4.73, -5.45, 20.17], [-11.63, -8.55, 21.03], [-2.34, -2.69, 21.15], [-4.59, -7.94, 20.91], [-4.66, -3.09, 20.84], [-0.25, -0.05, 22.77], [-11.57, -5.29, 24.1], [-11.85, -9.7, 24.09], [-2.33, -1.79, 24.14], [-4.82, -3.52, 23.64], [-4.48, -7.16, 23.39], [-3.16, -0.43, 36.57], [-1.7, -2.48, 36.55], [-1.12, -1.11, 34.55], [-3.74, -1.8, 34.53], [-3.16, -0.43, 32.43], [-1.7, -2.48, 32.44], [-1.12, -1.11, 30.32], [-3.75, -1.8, 30.31], [-3.18, -0.45, 28.2], [-1.73, -2.46, 28.22], [-1.07, -1.07, 26.13], [-3.82, -1.8, 26.12], [-4.33, -3.17, 36.57], [-2.87, -5.22, 36.55], [-2.28, -3.85, 34.55], [-4.91, -4.53, 34.53], [-4.32, -3.17, 32.43], [-2.87, -5.22, 32.44], [-2.28, -3.85, 30.33], [-4.9, -4.54, 30.32], [-4.34, -3.16, 28.23], [-2.84, -5.21, 28.2], [-2.27, -3.74, 26.09], [-4.93, -4.58, 26.18], [-8.4, -1.8, 36.57], [-6.95, -3.85, 36.55], [-6.36, -2.48, 34.55], [-8.99, -3.17, 34.53], [-8.4, -1.8, 32.43], [-6.95, -3.85, 32.44], [-6.37, -2.48, 30.33], [-8.99, -3.16, 30.33], [-8.41, -1.8, 28.23], [-6.93, -3.87, 28.23], [-6.39, -2.51, 26.13], [-8.93, -3.15, 26.27], [-5.49, -5.9, 36.57], [-4.03, -7.96, 36.55], [-3.45, -6.58, 34.55], [-6.07, -7.27, 34.53], [-5.49, -5.9, 32.43], [-4.03, -7.96, 32.44], [-3.45, -6.59, 30.32], [-6.07, -7.28, 30.32], [-5.47, -5.89, 28.18], [-4.03, -7.94, 28.17], [-3.31, -6.52, 26.13], [-6.11, -7.33, 26.1], [-9.57, -4.53, 36.57], [-8.11, -6.59, 36.55], [-7.53, -5.22, 34.55], [-10.15, -5.9, 34.53], [-9.57, -4.53, 32.43], [-8.11, -6.59, 32.44], [-7.52, -5.22, 30.31], [-10.15, -5.9, 30.32], [-9.56, -4.54, 28.21], [-8.1, -6.59, 28.2], [-7.47, -5.3, 25.99], [-10.07, -5.83, 26.11], [-6.66, -8.64, 36.57], [-5.2, -10.69, 36.55], [-4.61, -9.32, 34.55], [-7.24, -10.01, 34.53], [-6.65, -8.64, 32.43], [-5.2, -10.69, 32.44], [-4.61, -9.32, 30.3], [-7.24, -10.01, 30.31], [-6.63, -8.65, 28.17], [-5.2, -10.67, 28.17], [-4.61, -9.29, 25.92], [-7.28, -10.12, 26.07], [-10.74, -7.27, 36.57], [-9.28, -9.32, 36.55], [-8.69, -7.95, 34.55], [-11.32, -8.64, 34.53], [-10.73, -7.27, 32.43], [-9.28, -9.32, 32.44], [-8.67, -7.96, 30.32], [-11.32, -8.63, 30.31], [-10.71, -7.26, 28.24], [-9.28, -9.33, 28.19], [-8.7, -8.03, 26.2], [-11.3, -8.59, 26.14], [-11.9, -10.01, 36.57], [-5.78, -1.12, 36.55], [-9.86, -10.69, 34.55], [-7.82, -0.43, 34.53], [-11.9, -10.01, 32.43], [-5.78, -1.12, 32.44], [-9.87, -10.69, 30.32], [-7.82, -0.42, 30.32], [-11.92, -9.98, 28.16], [-5.81, -1.1, 28.19], [-9.97, -10.75, 26.0], [-7.89, -0.4, 26.04]], "largest_force_eV_per_A": 0.036}, "notes_on_the_results": {"warnings": ["The joined cell has rearranged, moving an atom of Si in La₁₀Si₈O₃ by 1.5 Å, and another search could end elsewhere.", "The crystals have begun to react or mix, and the values include that. These atoms have lost at least half of their shortest bonds to their own crystal, and are bonded to the other: 1 Si of La₁₀Si₈O₃ (from Si to Tc) and 1 Si of La₁₀Si₈O₃ (from Si to V)."]}, "run_times": ["structure search with the learned potential PET-MAD and D3 (180 atoms): 317 s on 16 vCPUs (AMD EPYC).", "r²SCAN+rVV10 relaxation of a slab in our DFT code, 6 runs (84 to 180 atoms): 50 to 1,359 s each on 16 vCPUs (AMD EPYC, Intel Xeon).", "r²SCAN+rVV10 single point of a slab in our DFT code, 3 runs (180 atoms): 577 to 766 s each on 60 vCPUs (Intel Xeon).", "r²SCAN+rVV10 single point of a slab in our DFT code, 3 runs (84 to 96 atoms): 103 to 216 s each on 16 vCPUs (AMD EPYC, Intel Xeon).", "r²SCAN+rVV10 relaxation of a slab in our DFT code (84 atoms): 735 s on 16 vCPUs (AMD EPYC).", "r²SCAN+rVV10 single point of a slab in our DFT code (84 atoms): 513 s on 16 vCPUs (AMD EPYC)."]}